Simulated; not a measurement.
{"formula": "HAs2PO6", "space_group": "P2_1/c", "property": "effective masses", "method": {"name": "r²SCAN+rVV10 without spin–orbit coupling or phonons, as the bare bands' conductivity masses, averaged over each edge's carriers at 300 K", "program": "The DFT code and BoltzTraP2 26.3.1", "known_error": "In our tests against HSE06 with spin–orbit coupling, r²SCAN's mean masses were 8% off for the electrons of 12 semiconductors and 13% off for the holes of nine, which were mostly too light."}, "notes": ["The layers lie in the ab plane.", "A carrier's mass is the harmonic mean over directions.", "The distance to the next band is the least at one k-point, among the states within 0.1 eV of the edge.", "Coordinates of k are in the reciprocal axes of the conventional cell.", "The remaining notes are on the crystal's structure and ground state.", "The gap in r²SCAN+rVV10 is typically 20 to 30% too narrow, by our tests."], "caution": "The crystal's structure or ground state is in some doubt; see the notes after the results.", "structure": {"cell": {"a": 4.91, "b": 9.443, "c": 12.59, "beta": 113.31}, "sites": [["H", "4e", 0.1471, 0.1139, 0.263], ["As", "4e", 0.0977, 0.0576, 0.8738], ["As", "4e", 0.2323, 0.0441, 0.6486], ["P", "4e", 0.2868, 0.7549, 0.364], ["O", "4e", -0.1432, 0.1277, 0.587], ["O", "4e", -0.1255, 0.2318, 0.2642], ["O", "4e", 0.2139, 0.4711, 0.7347], ["O", "4e", 0.3022, 0.6179, 0.4338], ["O", "4e", 0.3222, 0.0927, 0.7938], ["O", "4e", 0.6159, 0.7997, 0.3965]], "relaxed_in": "r²SCAN+rVV10", "starting_structure": "a calculated one from the Materials Project"}, "values": {"electron_mass_mₑ": 1.3, "electron_masses_by_direction_mₑ": {"at 11° from c": 0.75, "at 11° from the normal to the bc plane": 1.4, "along b": 4.1}, "electron_mass_within_layers_mₑ": 2.1, "electron_density_of_states_mass_mₑ": 2.3, "effective_density_of_conduction_states_at_300_K_per_cm3": 9e+19, "conduction_bottom_at": "zone-boundary point k = (0.5, 0.5, −1)", "distance_to_the_next_conduction_band_eV": 0.0, "hole_mass_mₑ": 1.9, "hole_masses_by_direction_mₑ": {"at 4° from c": 1.2, "along b": 2.0, "at 4° from the normal to the bc plane": 3.9}, "hole_mass_within_layers_mₑ": 2.3, "hole_density_of_states_mass_mₑ": 2.1, "effective_density_of_valence_states_at_300_K_per_cm3": 7.9e+19, "valence_top_at": "Γ", "distance_to_the_next_valence_band_eV": 0.14}, "ground_state": {"method": "r²SCAN+rVV10", "program": "dft", "energy_above_hull_meV_per_atom": 49, "magnetic_order": "none"}, "notes_on_the_results": {"notes": ["Two bands meet at the conduction bottom, to within 5 meV.", "The remaining notes are on the crystal's structure and ground state.", "The crystal's relaxation moved far from the starting structure."]}, "run_times": {"this_property": ["r²SCAN+rVV10 single point with band energies, 7 runs (40 atoms, 16 k-points): from 9 s (bands at 2 k-points) to 60 s (bands at 320 k-points) on 16 vCPUs (AMD EPYC), summing to 4.1 min.", "BoltzTraP2, band interpolation and Boltzmann transport (40 atoms, 8 bands, 549 irreducible k-points): 13 s on 4 vCPUs (AMD EPYC).", "Together these used 67 vCPU-minutes."]}}